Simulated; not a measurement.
{"formula": "HfZrTiNiPd3As4", "space_group": "Pm", "property": "electric field gradients and quadrupole couplings", "method": {"name": "r²SCAN", "program": "our DFT code", "known_error": "In our tests on 74 crystals, 83 quadrupole couplings of various elements lay typically 10% from the measured ones, and within 25% four times in five, though small ones can be far off."}, "notes": ["The gradients are for atoms at rest. Vzz is the tensor's principal value of largest size. A coupling is the size of eQVzz/h, for the isotope's tabulated quadrupole moment Q (Stone, IAEA, INDC(NDS)-0833, 2021). A site's number counts its element's sites in the structure's order.", "Spin–orbit coupling is left out, which can move the gradients at and beside Hf. In our tests it moved some heavy elements' by next to nothing, and Bi's in Bi₂Se₃ by over half.", "The gradient at Ni is less sure than the known error says. In our repeats of gradients over 0.3 × 10²¹ V/m² that passed our other checks, our DFT code's and VASP's sizes differed by over a quarter at 17 of 48 sites of Ni and 12 of 44 of Ir, against 4% of all others."], "caution": "Some of these results are doubtful; see the notes after them.", "structure": {"cell": {"a": 6.451, "b": 3.821, "c": 7.612, "beta": 91.79}, "sites": [["Hf", "1a", 0, 0, 0], ["Zr", "1b", 0.0793, 0.5, 0.3772], ["Ti", "1a", 0.5052, 0, 0.8795], ["Ni", "1b", 0.6925, 0.5, 0.1271], ["Pd", "1a", 0.3997, 0, 0.2604], ["Pd", "1a", 0.8976, 0, 0.624], ["Pd", "1b", 0.1775, 0.5, 0.7506], ["As", "1a", 0.3281, 0, 0.5777], ["As", "1a", 0.7864, 0, 0.301], ["As", "1b", 0.3059, 0.5, 0.0621], ["As", "1b", 0.7626, 0.5, 0.8187]], "relaxed_in": "r²SCAN", "starting_structure": "a calculated one from the Open Quantum Materials Database"}, "values": {"sites": {"Hf": {"Vzz_1e21_V_per_m2": -7.92, "asymmetry": 0.03, "isotope": "177Hf", "quadrupole_coupling_size_MHz": 646, "highest_NQR_line_MHz": 138}, "Zr": {"Vzz_1e21_V_per_m2": -4.68, "asymmetry": 1.0, "isotope": "91Zr", "quadrupole_coupling_size_MHz": 19.9, "highest_NQR_line_MHz": 5.27}, "Ti": {"Vzz_1e21_V_per_m2": -1.25, "asymmetry": 0.52, "isotope": "49Ti", "quadrupole_coupling_size_MHz": 7.45, "highest_NQR_line_MHz": 1.55}, "Ni": {"Vzz_1e21_V_per_m2": 0.92, "asymmetry": 0.49, "isotope": "61Ni", "quadrupole_coupling_size_MHz": 3.6, "highest_NQR_line_MHz": 1.87}, "Pd1": {"Vzz_1e21_V_per_m2": null}, "Pd2": {"Vzz_1e21_V_per_m2": null}, "Pd3": {"Vzz_1e21_V_per_m2": null}, "As1": {"Vzz_1e21_V_per_m2": 14.3, "asymmetry": 0.81, "Vzz_axis": "at 48° to its shortest bond (to Pd)", "isotope": "75As", "quadrupole_coupling_size_MHz": 108, "highest_NQR_line_MHz": 59.5}, "As2": {"Vzz_1e21_V_per_m2": -1.96, "asymmetry": 0.9, "Vzz_axis": "along b", "isotope": "75As", "quadrupole_coupling_size_MHz": 14.7, "highest_NQR_line_MHz": 8.32}, "As3": {"Vzz_1e21_V_per_m2": 5.03, "asymmetry": 0.5, "Vzz_axis": "at 12° to its shortest bond (to Pd)", "isotope": "75As", "quadrupole_coupling_size_MHz": 37.8, "highest_NQR_line_MHz": 19.7}, "As4": {"Vzz_1e21_V_per_m2": 10.2, "asymmetry": 0.03, "Vzz_axis": "at 14° to its shortest bond (to Ni)", "isotope": "75As", "quadrupole_coupling_size_MHz": 76.4, "highest_NQR_line_MHz": 38.2}}}, "ground_state": {"method": "r²SCAN", "program": "our DFT code", "energy_above_hull_meV_per_atom": 19, "magnetic_order": "none"}, "notes_on_the_results": {"notes": ["In 10²¹ V/m², Vzz comes out as −3.65 (asymmetry 0.40) at Pd1, −3.76 (asymmetry 0.18) at Pd2 and +3.04 (asymmetry 0.07) at Pd3. That isn't given as a value, since it's what is left of large parts that cancel, on which our codes have disagreed.", "By Löwdin's projections, As1's p orbital along the axis of Vzz holds 1.15 electrons, and the two across it 1.29 each on average; As3's p orbital along the axis of Vzz holds 1.29 electrons, and the two across it 1.31 each on average; As4's p orbital along the axis of Vzz holds 1.22 electrons, and the two across it 1.31 each on average. These counts move charge from anions to cations, so they compare only between sites with like neighbours, and to about 0.03 electron. In our tests an imbalance of under 0.2 electron followed the gradient poorly.", "At Hf, Zr, Ti and Ni, a coarser mesh of k-points may change the gradient by up to a quarter, or by 0.04 × 10²¹ V/m² where it is small.", "Where the asymmetry is near 1, Vzz's sign and axis say little."]}, "run_times": {"this_property": ["Our DFT code, r²SCAN single point with electric field gradients, 2 runs (11 atoms): 44 s (480 k-points) and 2.1 min (1,008 k-points) on 16 vCPUs (Intel Xeon).", "Our DFT code, r²SCAN single point (11 atoms, 480 k-points): 65 s on 16 vCPUs (Intel Xeon).", "Together these used 63 vCPU-minutes."]}}